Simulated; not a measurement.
{"formula": "NaLiAl2Te4", "space_group": "I-4", "property": "lattice thermal conductivity", "of": {"temperature_K": 300}, "method": {"name": "the phonons' Boltzmann equation with three-phonon, four-phonon and isotope scattering, and wave-like tunnelling between branches, on forces from r²SCAN+rVV10", "program": "The DFT code, phono3py 4.13 and FourPhonon 1.3, with our own scripts for the force constants", "known_error": "In our test of r²SCAN near 300 K on 44 crystals that are bonded in three dimensions, it lay typically 13% above single crystals' measured values and 50% above polycrystals', and one in ten was off by a factor of 2."}, "notes": ["Na and Li are ordered here on sites with like surroundings, over which a real sample may mix them at random. The conductivity is the ordered model's. Scattering by disorder is left out, so the disordered alloy's may be several times lower, above all where it mixes unlike masses.", "The conductivity is a mean over directions, for the perfect lattice as it is at 0 K, whether or not that survives to this temperature.", "The force constants were fitted to the forces in 178 randomly displaced supercells, with Born charges found by perturbation theory with r²SCAN.", "The strongest bonds set the cubic forces' share, which says little of a loosely held atom.", "The carriers' medians are weighted by the heat that each mode carries, and that of the free path needn't be the product of the other two. These medians follow whichever modes still carry the heat, so more scattering can raise them.", "Branches are counted from the lowest at each wavevector.", "The phonons' mesh has 1,134 wavevectors, and a listed mode's share of the heat is that of all its equivalent wavevectors together. The modes nearest Γ also stand for the longer waves that the mesh misses, so their shares, and those of the lowest frequencies, depend on the mesh. The four-phonon rates are sampled at random, so the lifetime and share of a mode that is scattered mostly that way can be far off.", "Tunnelling between branches is in the conductivity, and is left out of the shares of the heat and of the medians.", "Wavevectors q are in the reciprocal axes of the conventional cell.", "The values leave out spin–orbit coupling.", "The remaining notes are on the crystal's structure and ground state.", "The gap in r²SCAN+rVV10 is typically 20 to 30% too narrow, by our tests.", "With spin–orbit coupling a gap in r²SCAN+rVV10 is usually too narrow, so it needn't be nearer the real one than the gap without."], "structure": {"cell": {"a": 6.75, "c": 11.151}, "sites": [["Na", "2a", 0, 0, 0], ["Li", "2c", 0, 0.5, 0.25], ["Al", "2b", 0, 0, 0.5], ["Al", "2d", 0, 0.5, 0.75], ["Te", "8g", 0.2123, 0.2387, 0.632]], "relaxed_in": "r²SCAN+rVV10", "starting_structure": "a calculated one from the Open Quantum Materials Database"}, "values": {"conductivity_W_per_m_K": 1.6, "conductivity_by_axis_W_per_m_K": {"a": 1.6, "b": 1.6, "c": 1.6}, "isotopically_pure_conductivity_W_per_m_K": 1.6, "conductivity_in_100_nm_grains_W_per_m_K": 1.1, "conductivity_by_axis_within_one_100_nm_grain_W_per_m_K": {"a": 1.2, "b": 1.2, "c": 1.1}, "frequency_below_which_heat_is_carried_in_100_nm_grains_cm-1": {"50%": 42, "90%": 92}, "percent_of_heat_by_the_lowest_three_branches_in_100_nm_grains": 53, "lattice_thermal_diffusivity_mm2_per_s": 1.3, "isochoric_heat_capacity_MJ_per_m3_K": 1.21, "heat_carriers": {"median_free_path_nm": 18, "median_speed_km_per_s": 1.5, "median_lifetime_ps": 12, "percent_of_heat_capacity_that_carries_half_the_heat": 1.3}, "frequency_below_which_heat_is_carried_cm-1": {"50%": 25, "90%": 82}, "percent_of_heat_by_frequency_cm-1": {"0 to 10": 8, "10 to 20": 28, "20 to 30": 20, "30 to 40": 6, "40 to 50": 7, "50 to 60": 6, "60 to 70": 7, "70 to 80": 6, "80 to 90": 3, "90 to 100": 3, "over 100": 4}, "percent_of_heat_by_branch": {"1": 22, "2": 26, "3": 18, "4": 5, "5": 6, "6": 4, "7 to 24": 20}, "modes_that_carry_the_most_heat": [{"branch": 3, "at": "q = (1/9, 0, 1/7)", "equivalent_wavevectors": 8, "frequency_cm-1": 24, "speed_km_per_s": 3.3, "lifetime_ps": 35, "percent_of_heat": 4.6}, {"branch": 2, "at": "q = (1/9, 0, 0)", "equivalent_wavevectors": 4, "frequency_cm-1": 11, "speed_km_per_s": 2.0, "lifetime_ps": 130, "percent_of_heat": 3.9}, {"branch": 3, "at": "q = (1/9, 0, 0)", "equivalent_wavevectors": 4, "frequency_cm-1": 19, "speed_km_per_s": 3.4, "lifetime_ps": 43, "percent_of_heat": 3.8}, {"branch": 1, "at": "q = (1/9, 0, 1/7)", "equivalent_wavevectors": 8, "frequency_cm-1": 9, "speed_km_per_s": 1.6, "lifetime_ps": 100, "percent_of_heat": 3.2}, {"branch": 1, "at": "q = (1/9, 1/9, 1/7)", "equivalent_wavevectors": 8, "frequency_cm-1": 11, "speed_km_per_s": 2.3, "lifetime_ps": 50, "percent_of_heat": 2.9}, {"branch": 2, "at": "q = (1/9, 0, 1/7)", "equivalent_wavevectors": 8, "frequency_cm-1": 11, "speed_km_per_s": 2.0, "lifetime_ps": 51, "percent_of_heat": 2.4}, {"branch": 2, "at": "q = (0, 0, 1/7)", "equivalent_wavevectors": 2, "frequency_cm-1": 8, "speed_km_per_s": 1.9, "lifetime_ps": 230, "percent_of_heat": 2.2}, {"branch": 1, "at": "q = (0, 0, 1/7)", "equivalent_wavevectors": 2, "frequency_cm-1": 8, "speed_km_per_s": 1.9, "lifetime_ps": 230, "percent_of_heat": 2.2}], "heat_capacity_weighted_anharmonic_linewidth_percent_of_frequency": 3.7, "that_linewidth_without_four_phonon_scattering_percent": 2.1, "cubic_forces_at_classical_thermal_displacements_percent_of_harmonic": 22, "four_phonon_percent_of_heat_carrying_phonons_scattering": 24, "tunnelling_percent_of_conductivity": 6}, "ground_state": {"method": "r²SCAN+rVV10", "program": "dft", "energy_above_hull_meV_per_atom": 21, "magnetic_order": "none"}, "notes_on_the_results": {"notes": ["The conductivity would be 33% higher without four-phonon scattering, and 1% lower in the relaxation-time approximation.", "Our own correction for the longest sound waves, which phono3py's mesh samples poorly, gives 11% of the conductivity.", "The grains' walls are taken to scatter every phonon. The conductivity in grains includes 0.09 W/(m K) of tunnelling, which was calculated again with the walls' scattering added to the modes' widths. The values by axis within one grain include tunnelling.", "Tunnelling isn't calculated again for the mean values without four-phonon scattering and with one isotope of each element, but is held at 0.09 W/(m K).", "By the fitted force constants, the lowest optical mode at Γ is 43 cm⁻¹, with 90% of its kinetic energy on Te; and the lowest mode of the waves that double the cell, at q = (1/2, 0, 1/2), is 18 cm⁻¹, with 80% of its kinetic energy on Te and 13% on Na. Under 40 cm⁻¹ the fit can be off by tens of cm⁻¹, and can hide a weak instability. A mode can be low because its atoms are heavy, so these shares needn't show which atom is held most loosely.", "A separate calculation of its harmonic spectrum, by frozen waves, found no imaginary mode at its own wavevectors."]}, "run_times": {"this_property": ["Drawing of randomly displaced supercells: 2 s on 4 vCPUs (AMD EPYC).", "r²SCAN+rVV10 single point, 162 runs: from 6 s (40 atoms, 6 k-points) to 57 s (40 atoms, 9 k-points) on 16 vCPUs, summing to 38 min.", "r²SCAN+rVV10 single point, 20 runs (24 atoms, 9 k-points): 12 to 37 s each on 4 vCPUs (Intel Xeon), summing to 9.2 min.", "r²SCAN DFPT permittivity and Born charges with their ground state (8 atoms, 4×4×4 k-mesh, further k-points of its own for the field's response): 17 s on 16 vCPUs (Intel Xeon).", "phono3py and FourPhonon, phonon Boltzmann transport with three-phonon scattering and randomly sampled four-phonon processes, after a fit of force constants to given forces (8 atoms, 1,134 three-phonon q-points): 2.6 min on 16 vCPUs (Intel Xeon).", "Together these used 12 vCPU-hours."]}}